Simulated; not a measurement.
{"formula": "Ba2Al2S5", "space_group": "C2/c", "property": "surface energy and band edges", "of": {"face": "(1 1 0)", "termination": "S, with Ba at 0.79 Å beneath it as cut"}, "method": {"name": "r²SCAN+rVV10 on a slab, with HSE06 for the band edges that are marked so", "program": "dft", "known_error": "In our tests on ten faces, ionisation energies were on average 0.4 eV off in HSE06 and 0.8 in r²SCAN, and up to 1.1 and 1.7 too low (MgO), and seven faces' affinities 0.3 and 0.4 eV off on average, and up to 0.9 and 1.2; the surface energy is untested."}, "notes": ["The band edges are the crystal's own, and leave out the face's states in the gap.", "The cut isn't flat, but goes round some atoms.", "The cut breaks 11.2 Ba–S (3.09 to 3.38 Å) bonds per nm², besides 5.6 Ba–S (3.77 to 4.08 Å) contacts, for the two new faces together.", "The slab is bare and stoichiometric. A learned potential (PET-OMat) chose its cut and starting positions, from which r²SCAN+rVV10 relaxed it, with its middle held. A reconstruction may have been missed.", "The remaining notes are on the crystal's structure and ground state.", "The gap in r²SCAN+rVV10 is typically 20 to 30% too narrow, by our tests."], "structure": {"cell": {"a": 15.099, "b": 14.774, "c": 8.605, "beta": 106.38}, "sites": [["Ba", "8f", 0.1429, 0.0748, 0.1146], ["Ba", "8f", 0.1512, 0.3659, 0.3857], ["Al", "8f", 0.0725, 0.1988, 0.6222], ["Al", "8f", 0.1069, 0.3775, 0.9125], ["S", "4e", 0, 0.5307, 0.25], ["S", "4e", 0, 0.8989, 0.25], ["S", "8f", 0.0408, 0.2803, 0.0496], ["S", "8f", 0.1315, 0.1233, 0.4579], ["S", "8f", 0.1811, 0.2916, 0.768], ["S", "8f", 0.2135, 0.4559, 0.0902]], "relaxed_in": "r²SCAN+rVV10", "starting_structure": "a guess, made by putting other elements into another crystal's structure, and relaxing or resizing it with learned potentials", "slab": {"atoms": 72, "thickness_A": 20.7, "surface_cell": {"a": 8.6, "b": 10.56, "gamma": 78.4}}}, "values": {"surface_energy_J_per_m2": 0.65, "ionisation_energy_eV": 5.59, "electron_affinity_eV": 1.96, "ionisation_energy_hse06_eV": 5.98, "electron_affinity_hse06_eV": 1.73, "gap_at_face_eV": 2.5, "filled_surface_states_above_valence_top_eV": 0.86, "empty_surface_states_below_conduction_bottom_eV": 0.28, "tensile_surface_stress_averaged_over_directions_N_per_m": 0.3, "outer_atoms_move_out_from_slab_middle_A": {"S": -0.2}}, "ground_state": {"method": "r²SCAN+rVV10", "program": "dft", "energy_above_hull_meV_per_atom": 0, "magnetic_order": "none"}, "notes_on_the_results": {"notes": ["Another cut of this face gives 0.76 J/m²."]}, "run_times": {"this_property": ["The learned potential PET-OMat, first guess at the structure, which DFT may not use (36 atoms): 12 s on 4 vCPUs (AMD EPYC).", "The learned potential PET-OMat, screening and relaxations of candidate slabs, 3 runs (at most 128 atoms): from 1.9 min (1 face) to 6.4 min (12 faces) on 16 vCPUs, summing to 10 min.", "r²SCAN+rVV10 relaxation in a fixed cell, 8 runs (4 k-points, cell with vacuum): from 38 s (36 atoms, 6 steps) to 99 s (108 atoms, 7 steps) on 16 vCPUs (Intel Xeon), summing to 8.4 min.", "r²SCAN+rVV10 single point, 15 runs: from 8 s (72 atoms, 2 k-points, cell with vacuum) to 93 s (108 atoms, 6 k-points, cell with vacuum) on 16 vCPUs, summing to 5.6 min.", "r²SCAN+rVV10 single point with band energies, 6 runs: from 5 s (36 atoms, 12 k-points, bands at 1 k-point) to 4.7 min (108 atoms, 6 k-points, bands at 14 k-points, cell with vacuum) on 16 vCPUs, summing to 11 min.", "HSE06 single point with band energies (36 atoms, 9 k-points, bands at 3 k-points): 38 s on 32 vCPUs (Intel Xeon).", "HSE06 single point, 4 runs (cell with vacuum): from 79 s (36 atoms, 4 k-points) to 2.0 min (72 atoms, 2 k-points) on 16 vCPUs (Intel Xeon), summing to 7.0 min.", "Together these used 12 vCPU-hours.", "These runs were for 4 cuts of its faces together."]}}